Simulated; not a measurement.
{"formula": "MgMnVO4", "space_group": "C222_1", "property": "orbital make-up of the electronic states", "method": {"name": "r²SCAN+U (U = 1.7 eV on Mn and 1 eV on V), with Löwdin's projections of the states", "program": "our DFT code", "known_error": "In our tests on eleven compounds of Cr to Ni, VASP's U, which acts on other orbitals than our DFT code's, gave the d states 1 to 9 points more of the valence edge, in one made the lowest empty state another band's, and moved the d states' centre up by up to 0.4 eV and the anion's p down by up to 0.6 in the five where those were compared, while another choice of orbitals often changes a share by 10 to 60% of itself."}, "notes": ["Our DFT code projects the states on free atoms' orbitals, made orthogonal by Löwdin's method, and our own script averages over energy, so counts and shares are approximate.", "A shell's centre is the mean energy of the middle 80% of its filled states, over all its element's atoms, and its marks are the means around their 10% and 90% points. Its count includes its share of the bonds, so a formally empty shell has one too.", "What a shell has below the lowest energy that is counted, as in the 2s bands of N, O and F, is left out, so its count can be short.", "Energies are from the valence-band top, and states are counted down to −12 eV. A shell may have gaps between its marks, so its centre is a mean and needn't be a level. Weight in a distant band can pull a mark far out, and the centre too.", "The U lowers the filled states of the shell that it acts on and raises the empty ones, so these figures depend on its size.", "The shares of the highest filled and the lowest empty state are means over any states that are degenerate with them. Those within 0.3 eV can differ, since a flatter band nearby can outweigh that state.", "The rest of the states lies in shells that aren't named, such as most elements' outer s, or in no orbital, as between the atoms. Most metals' empty p shells aren't projected on, so their neighbours' counts and shares take in part of that weight.", "The remaining notes are on the crystal's structure and ground state.", "In our tests on oxides, the gap in r²SCAN with a U missed measured ones by 0.5 eV on average, and was about as often too wide as too narrow.", "r²SCAN+U can choose the wrong magnetic order, or give one to a crystal that really has none.", "With a U, an order of the d orbitals can distort a crystal far more than it really does."], "caution": "The crystal's structure or ground state is in some doubt; see the notes after the results.", "structure": {"cell": {"a": 8.303, "b": 8.592, "c": 8.548}, "sites": [["Mg", "8c", 0.1277, 0.1273, 0.1281], ["Mn", "4a", 0.7525, 0, 0], ["Mn", "4b", 0, 0.7533, 0.25], ["V", "8c", 0.1245, 0.3726, 0.3785], ["O", "8c", 0.1061, 0.3699, 0.1411], ["O", "8c", 0.1174, 0.1482, 0.3682], ["O", "8c", 0.1233, 0.3898, 0.6045], ["O", "8c", 0.1542, 0.1127, 0.8782]], "relaxed_in": "r²SCAN+U (U = 1.7 eV on Mn and 1 eV on V)", "starting_structure": "a guess, made by putting other elements into another crystal's structure, and relaxing or resizing it with learned potentials"}, "values": {"filled_shells": {"Mn 3d": {"electrons_per_atom": 5.2, "centre_eV": -2.61, "lower_mark_eV": -5.2, "upper_mark_eV": -0.8}, "V 3d": {"electrons_per_atom": 2.9, "centre_eV": -3.49, "lower_mark_eV": -5.9, "upper_mark_eV": -0.1}, "O 2p": {"electrons_per_atom": 5.2, "centre_eV": -3.82, "lower_mark_eV": -5.7, "upper_mark_eV": -1.7}}, "shares_within_0.3_eV_of_the_valence_band_top_percent": {"V 3d": 57, "O 2p": 30, "Mn 3d": 9, "the rest": 3}, "shares_within_0.3_eV_of_the_conduction_band_bottom_percent": {"V 3d": 76, "O 2p": 18, "Mn 3d": 2, "the rest": 4}, "shares_of_the_highest_filled_state_percent": {"V 3d": 48, "O 2p": 35, "Mn 3d": 13, "the rest": 3}, "shares_of_the_lowest_empty_state_percent": {"V 3d": 76, "O 2p": 16, "Mn 3d": 2, "the rest": 6}}, "ground_state": {"method": "r²SCAN+U", "program": "our DFT code", "energy_above_hull_meV_per_atom": 0, "magnetic_order": "antiferromagnetic"}, "notes_on_the_results": {"notes": ["The remaining notes are on the crystal's structure and ground state.", "The crystal's relaxation began in space group P4_122 with 28 atoms in the primitive cell, and didn't keep that symmetry.", "The electrons with a U may settle in several states, and this is the lowest that a search found in this cell."]}, "run_times": {"this_property": ["Our DFT code, r²SCAN+U single point with density of states (56 atoms, 45 k-points, 350-point k-mesh for the density of states, spin-polarised): 17 min on 16 vCPUs (AMD EPYC)."]}}